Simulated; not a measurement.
{"formula": "SrCa3Cu2O6", "space_group": "Cm", "property": "magnetic ground state among collinear orders", "method": {"name": "r²SCAN+U (U = 3 eV on Cu)", "program": "dft", "known_error": "It can choose the wrong order, or give one to a crystal that really has none, and on three antiferromagnets of divalent Cu in our tests, r²SCAN with a U made the strongest coupling 1.3 to 1.9 times the measured one. Its competing phases and elements may have used one too. Put on one zero, their energies agreed within 0.13 meV per atom in nine of ten, but about one magnetic run in fifty ended in another state."}, "notes": ["The moments are spins alone, and a site's is that within a sphere whose radius is about 0.4 of its atom's shortest bond.", "A label such as Cu1 counts that element's sites, in the structure's order.", "In our tests on ten oxides and oxychlorides of divalent Cu, the gap in r²SCAN with a U missed measured ones by 0.4 eV on average, and was from 1.0 too narrow to 0.4 too wide."], "caution": "Some of these results are doubtful; see the notes after them.", "structure": {"cell": {"a": 12.75, "b": 3.81, "c": 6.625, "beta": 105}, "sites": [["Sr", "2a", 0, 0, 0], ["Ca", "2a", -0.0015, 0, 0.4994], ["Ca", "2a", 0.2973, 0, 0.1512], ["Ca", "2a", 0.2983, 0, 0.6471], ["Cu", "2a", 0.6481, 0, 0.8145], ["Cu", "2a", 0.6497, 0, 0.3342], ["O", "2a", 0.1524, 0, 0.3343], ["O", "2a", 0.1512, 0, 0.8161], ["O", "2a", 0.4885, 0, 0.2561], ["O", "2a", 0.4878, 0, 0.7322], ["O", "2a", 0.805, 0, 0.9038], ["O", "2a", 0.8089, 0, 0.4044]], "relaxed_in": "r²SCAN+U (U = 3 eV on Cu)", "starting_structure": "a calculated one from the Materials Project"}, "values": {"magnetic_order": "antiferromagnetic", "kind_of_order_is_decided_in_this_method": true, "net_moment_μB_per_formula_unit": 0.0, "site_moments_μB": {"Cu1": [0.54, -0.54], "Cu2": [0.55, -0.55], "O3": [0.08, -0.08], "O4": [0.07, -0.07], "O5": [0.09, -0.09], "O6": [0.09, -0.09]}, "list_of_orders": [{"order": "the ground state's order (spins opposed in all of the Cu1–Cu2 pairs at 3.18 Å, all at 3.44 Å, all of the Cu1–Cu1 pairs at 3.81 Å, all of the Cu2–Cu2 pairs at 3.81 Å, none of the Cu1–Cu1 pairs at 6.62 Å and half at 6.65 Å)", "energy_meV_per_magnetic_atom": -179}, {"order": "spins opposed in all of the Cu1–Cu2 pairs at 3.18 Å, none at 3.44 Å, all of the Cu1–Cu1 pairs at 3.81 Å, all of the Cu2–Cu2 pairs at 3.81 Å, all of the Cu1–Cu1 pairs at 6.62 Å and half at 6.65 Å", "energy_meV_per_magnetic_atom": -178}, {"order": "spins opposed in none of the Cu1–Cu2 pairs at 3.18 Å, all at 3.44 Å, all of the Cu1–Cu1 pairs at 3.81 Å, all of the Cu2–Cu2 pairs at 3.81 Å, all of the Cu1–Cu1 pairs at 6.62 Å and half at 6.65 Å", "energy_meV_per_magnetic_atom": -178}, {"order": "parallel spins (0.6 μB on only half of the Cu)", "energy_meV_per_magnetic_atom": 0}]}, "ground_state": {"method": "r²SCAN+U", "program": "dft", "energy_above_hull_meV_per_atom": 12}, "notes_on_the_results": {"notes": ["By their coarse meshes of k-points, the list's energies can be several meV off.", "Spins are opposed in all of the Cu1–Cu2 pairs at 3.19 Å and in all at 3.44 Å. The pairs that O bridges at over 140° are Cu–O–Cu at 3.81 Å (178°), all opposed.", "This is the lowest state found from 16 collinear starts. The list's distances and energies, per Cu, are from rougher runs with fewer k-points, on the structure relaxed from parallel spins. With the two compared states relaxed and with the full k-points, this state lies 169 meV per Cu below parallel spins. The list leaves out further states, from −177 up. In the list, the state at 0 is a metal.", "The electrons with a U may settle in several states, and this is the lowest that a search found in this cell."]}}